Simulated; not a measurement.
{"fragment": "CCCCO", "formula": "C4O", "face": "Mo(110)", "about": "Part of a network of reactions for the thermal atomic layer deposition of Mo on itself. The slab was cut from the crystal at rev-vdW-DF2's lattice (a = 3.149 Å), and is 6.7 Å thick, with its lowest 50% of atoms held. In rev-vdW-DF2's tests of this slab with Cl, CO and an adatom, a finer k-mesh than the energies' moved an energy of adsorption by up to 0.03 eV (1.5%), a wider cell (where the site was the same) by 0.02 eV (0.8%), and more held layers by 0.02 eV (0.9%), where the percentages are of those energies' mean size. ", "method": "Plane-wave PAW DFT. rev-vdW-DF2 made the structures and vibrations, from starts that learned potentials proposed, and r²SCAN+rVV10, optB88-vdW and RPBE are single points on those structures. optB88-vdW is close kin to rev-vdW-DF2, so their agreement shows little, and RPBE has no dispersion, so it binds large fragments too weakly. A star marks what is adsorbed. Each fragment is alone in its cell on a clean face, where a film that grows is crowded and rough. Energies are electronic, with no zero-point energy unless they say so. The slab is Mo64, with its lowest 32 atoms held, in a cell of 1.12 nm² by 22.5 Å, with a dipole correction. Its k-mesh is 2×2 shifted for structures and 3×3 for energies, which are extrapolated from a Gaussian smearing of 0.2 eV. Each energy had a search for lower electronic states. rev-vdW-DF2's also tested for a magnet, and the other methods have spin only where it found one. Free molecules and solids were relaxed in rev-vdW-DF2 too, in cells and meshes of their own, and each method has one cutoff for them and the slab. Atoms count as bonded within 1.22 times the sum of their covalent radii plus 0.1 Å, and hollows of different stacking aren't told apart. Wavenumbers are with the slab held still, so by the reduced mass the stretch of a bond to one of its atoms is too low, by up to about half where that atom is much the lighter.", "search": "The learned potential PET-MAD relaxed 112 starts, which were made by docking it at random sites. It then tried 96 changes to the lowest. Another learned potential relaxed 144 more starts. DFT relaxed 5 of the proposed structures.", "known_errors": ["Against 9 binding energies of H, O and small molecules on Ru, Rh and Ir, derived from measurements, the mean absolute error was 0.33 eV (29% of the mean size) in rev-vdW-DF2, 0.49 (43%) in r²SCAN+rVV10, 0.33 (29%) in optB88-vdW and 0.29 (25%) in RPBE. In rev-vdW-DF2, all of them were too strong. RPBE's error is mostly that of NH₃ and two alkanes, which it binds too weakly or not at all. In rev-vdW-DF2, 7 differences between them of over 0.2 eV (0.61 on average) were 25% off, and 100% had the right sign. So rev-vdW-DF2 missed our pass mark (0.2 eV and 25%, with differences under 50% off and 85% right in sign). Trends between faces are barely tested. No measured case had a halogen, a precursor or a large ligand, or was on Mo or a compound.", "No measured case had B, Si, P, a bare cluster or a C–C scission, and the error in an energy of formation grows with each atom.", "A random 75 early fragments were searched again, about three times as hard and from another seed. In rev-vdW-DF2 that found a state over 0.1 eV lower (3% of a mean formation energy) in 6 of them, by at most 0.8 eV. The larger ones among them had had about 50 to 65 starts on PET-MAD, where later ones have 112."], "first_starts_that_became_something_else_on_PET-MAD": {"CCCC* + O*": 1}, "formation_energy_eV": {"reaction": "4 CH4(g) + H2O(g) → CCCCO* + 9 H2(g)", "rev-vdW-DF2": 4.45, "r²SCAN+rVV10": 4.99, "optB88-vdW": 4.53, "RPBE": 5.94, "range": "1.49 eV, 30% of their mean size (0.54 eV without RPBE)", "signs": "agree"}, "in_rev-vdW-DF2": {"bonded": "C to 3 Mo (×4); O to 1 Mo", "bonds_to_the_slab_Å": {"C1–Mo(s)": [2.06, 2.15, 2.2], "C2–Mo(s)": [2.24, 2.31, 2.44], "C3–Mo(s)": [2.25, 2.27, 2.54], "C4–Mo(s)": [2.19, 2.23, 2.44], "O5–Mo(s)": [2.15]}, "own_bonds_Å": {"C1–C2": 1.39, "C2–C3": 1.41, "C3–C4": 1.4, "C4–O5": 1.3}, "bader_charge_e": -2.3, "bader_charges_e": {"C1": -0.72, "C2": -0.4, "C3": -0.43, "C4": 0.28, "O5": -1.03}, "work_function_eV": {"clean": 4.84, "with_it": 5.11}, "d_band_centre_of_the_bonded_atoms_when_clean_eV": -0.21, "largest_move_of_a_slab_atom_Å": 0.22, "wavenumbers_cm-1": "152 242 253 278 302 336 403 414 495 533 599 793 1101 1305 1453", "poses_and_their_eV_above_it_on_the_structures_mesh": [["C to 3 Mo (×4); O to 1 Mo", 0.0], ["C to 3 Mo (×4); O to 2 Mo", 0.12], ["C to 3 Mo (×4); O to 1 Mo", 0.32], ["C to 3 Mo (×2); C to 2 Mo (×2); O to 2 Mo", 0.39], ["C to 3 Mo (×4); O to 2 Mo", 0.4]], "structure_Å": "C1 0.00 0.00 1.38; C2 0.98 -0.95 1.61; C3 1.04 -2.36 1.63; C4 1.90 -3.47 1.58; O5 2.94 -3.90 2.23; Mo(s) -0.45 -1.71 0.07; Mo(s) -1.33 0.94 0.11; Mo(s) 1.48 0.87 0.07; Mo(s) 2.50 -1.69 0.03; Mo(s) 0.57 -4.29 0.04; Mo(s) 3.40 -4.34 0.17"}, "run_times": ["a search for a fragment's poses with the learned potential PET-MAD (69 atoms): 260 s on 16 vCPUs (AMD EPYC).", "relaxations with a learned potential, and not DFT (69 atoms): 17 s on one shared H100.", "rev-vdW-DF2 relaxation of a slab, 6 runs (64 to 69 atoms): 29 to 173 s each on 16 vCPUs (AMD EPYC, Intel Xeon).", "rev-vdW-DF2 single point on a slab, with a search for lower electronic states, 3 runs (64 to 69 atoms): 19 to 242 s each on 16 vCPUs (AMD EPYC).", "r²SCAN+rVV10 single point on a slab, with a search for lower electronic states, 2 runs (64 to 69 atoms): 123 to 139 s each on 16 vCPUs (AMD EPYC).", "optB88-vdW single point on a slab, with a search for lower electronic states, 2 runs (64 to 69 atoms): 37 to 48 s each on 16 vCPUs (AMD EPYC).", "RPBE single point on a slab, with a search for lower electronic states, 2 runs (64 to 69 atoms): 32 to 41 s each on 16 vCPUs (AMD EPYC).", "rev-vdW-DF2 force constants of an adsorbate by finite differences in the DFT code (69 atoms): 370 s on 16 vCPUs (AMD EPYC)."]}